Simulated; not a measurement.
{"formula": "Cu3VTeS3", "space_group": "R3m", "property": "piezoelectric response", "method": {"name": "r²SCAN, from the Berry phases and stresses of strained cells, the Born charges and the vibrations at Γ, at 0 K", "program": "dft", "known_error": "In our tests of r²SCAN on three crystals like wurtzite, d₃₃ was 2 to 20% from the measured one, and a soft crystal's coefficients, or those whose electrons' and atoms' parts largely cancel, can be much further off."}, "notes": ["The coefficients are the independent ones of one domain, in Voigt's notation, with x along a and y in the plane of a and b. e is for a held strain, and d for a free crystal.", "The values leave out spin–orbit coupling.", "The remaining notes are on the crystal's structure and ground state.", "r²SCAN puts Cu's and Ag's filled d levels too high, so such a compound's gap is typically 0.6 to 1.1 eV too narrow, and can close."], "structure": {"cell": {"a": 7.945, "c": 9.149}, "sites": [["Cu", "9b", 0.1621, 0.8379, 0], ["V", "3a", 0, 0, 0.1691], ["Te", "3a", 0, 0, 0.448], ["S", "9b", 0.1829, 0.8171, 0.7537]], "relaxed_in": "r²SCAN", "starting_structure": "a calculated one, made by putting other elements into a structure from the Materials Project or the Crystallography Open Database and relaxing it with the learned potential PET-OMat"}, "values": {"largest_longitudinal_e_C_per_m2": 0.17, "largest_longitudinal_d_pC_per_N": 3.1, "largest_shear_d_pC_per_N": 5.4, "size_of_hydrostatic_d_pC_per_N": 1.7, "largest_longitudinal_g_mV_m_per_N": 42.9, "largest_thickness_coupling_k2_percent": 0.5, "largest_shear_thickness_coupling_k2_percent": 1.0, "largest_clamped_film_e31f_C_per_m2": 0.17, "largest_harvesting_figure_GPa": 0.4, "e_C_per_m2": {"e15": -0.05, "e22": -0.12, "e31": -0.12, "e33": 0.02}, "d_pC_per_N": {"d15": -2.1, "d22": -2.5, "d31": -1.7, "d33": 1.7}, "elastic_constants_GPa": {"C11": 76.5, "C12": 24.2, "C13": 31.7, "C33": 76.5, "C44": 32.6, "C14": 3.6}}, "ground_state": {"method": "r²SCAN", "program": "dft", "energy_above_hull_meV_per_atom": 0, "magnetic_order": "none"}, "notes_on_the_results": {"notes": ["The longitudinal e is largest in size along (x, y, z) = (0.00, 0.93, 0.36), at −0.17 C/m². Of that, +0.19 comes from the electrons with the atoms held, and −0.36 from the atoms' shifts, to which the vibration at 444 cm⁻¹ (50% S and 48% V, by kinetic energy) gives −0.18.", "A plate's most nearly longitudinal thickness vibration has a coupling k² of up to 0.5%, with the plate's normal along (x, y, z) = (0.00, 0.95, 0.32). Along it, the static permittivity with the cell held is 8.2, and the stiffness against stretching is 76 GPa. A shear thickness vibration's k² is up to 1.0%, with the normal along a.", "In a film that its substrate holds in the plane, the transverse coefficient e₃₁,f, which is the charge on its faces for a stretch in the plane, is up to 0.17 C/m² in size, with the film's normal along (x, y, z) = (0.00, −0.99, 0.17). The harvesting figure e₃₁,f²/ε is up to 0.4 GPa, with the normal along (x, y, z) = (0.00, −0.99, 0.17), where the film's relative permittivity is 8.2.", "In size, the largest longitudinal d is 3.1 pC/N, along (x, y, z) = (0.00, 0.95, 0.31). The largest voltage coefficient g of a plate with electrodes on its faces, which is d over the free crystal's permittivity, both along its normal, is 42.9 mV m/N, along (x, y, z) = (0.00, 0.95, 0.31). The largest shear coefficient of any cut is 5.4 pC/N in size, with the field along a, and the shear in a plane that contains the field. The hydrostatic coefficient, which is the polarisation that an equal pressure on all sides gives, is 1.7 pC/N in size. For a field along the polar axis, in whichever sense gives the larger result, the least of the three principal strain coefficients is −1.7 pC/N."]}, "run_times": {"this_property": ["r²SCAN DFPT Γ-point phonons, permittivity and Born charges with their ground state (8 atoms, 128 k-points, 128-point k-mesh for the field's response in a reduced basis): 9.5 min on 16 vCPUs (AMD EPYC).", "r²SCAN single point with Berry-phase polarisation, 5 runs (8 atoms, 6×6×6 k-mesh): 58 s to 1.8 min each on 4 vCPUs (AMD EPYC), summing to 7.5 min.", "Together these used 3.0 vCPU-hours."]}}